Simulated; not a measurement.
{"title": "The residual resistivity of NiSi (MnP type) with Sn on sites of Si, 3.1 for each 100 of all its sites, which is 6% of its Si sites", "composition, at.%": {"Ni": 50.0, "Si": 46.9, "Sn": 3.1}, "the perfect crystal": "NiSi (MnP type), Pnma (62)", "series": ["The residual resistivity of NiSi (MnP type) with Sn on sites of Si", "The residual resistivity of NiSi (MnP type) with defects, about 3 for each 100 of all the crystal's sites", "The residual resistivity of silicides with Sn on sites of Si, about 3 for each 100 of all the crystal's sites"], "method": "The Kubo–Greenwood formula, summed by our own script on the levels and velocities of plane-wave PAW DFT in VASP 6.6.1, in r²SCAN, PBEsol and LDA, all on structures that PBEsol relaxed at 400 eV on 2×2×2 k-points. Each method has one self-consistent run on each cell, on 8 other inequivalent k-points, at 400 eV, with a Gaussian smearing of 0.1 eV and the PBE PAW datasets Si, Ni and Sn. These cells have no spin, since PBEsol, begun with parallel moments, had kept none over 0.15 μB by the end of its relaxation, though its iterations can lose weak ones. A periodic cell conducts perfectly by itself, so each one's conductivity, as a mean over directions, was summed with an added scattering rate η of 0.1 to 0.5 eV (a Lorentzian's half width), and fitted to 1/(ρ + aη) + cη. The result is the cells' mean ρ, and the extrapolation is our own. The atoms are at rest, so it leaves out phonons, as well as grain boundaries, surfaces, spin–orbit coupling and localisation beyond the cell.", "structures found by": "Three supercells of different shapes each had 96 Ni and 96 Si sites. In each, 6 random Si atoms were replaced by Sn. Each cell was shaken and relaxed on the learned potential PET-MAD, and PBEsol then relaxed its atoms and its cell. The disorder is frozen in, and wasn't annealed. We didn't calculate whether the crystal would hold so much, or would hold it in this form, so a real film may instead have other defects, clusters or a second phase.", "our tests": "We compared about 680 of our results with about 3 defects for each 100 sites, in PBEsol, with the dilute limit by another method and program, which they needn't match exactly. In hosts with ample carriers, about 530 defects with no spin gave a median of 0.99 times that limit, with four fifths between 0.78 and 1.22 times, and all between 0.3 and 2.5. Another 70 weak scatterers, whose limit is under 5 µΩ·cm, gave 0.8 to 2.3 times, and 34 that were run with spin 0.2 to 1.9. In semimetals and other hosts with few carriers, 46 gave 0.1 to 3.3 times. That leaves out the cases that we call unresolved and ten whose guests lay in another place, and no larger amount was compared. The functionals share these errors, so their spread is no bound on them.", "lab check": "This method narrowly passed its lab check on crystals. r²SCAN (or PBEsol, for three with moments) was off by a factor of 1.32 on average, where our limit for passing is 1.35, against the measured residual resistivities of 21 crystals with 2 to 26% of vacancies or solutes. It gave 0.6 to 1.3 times the measured value, but 3.5 times for one nitride whose perfect crystal is unstable. It put in the right order all ten pairs that differ only in amount, and whose measured values differ by over 20%. None had interstitials or exchanged atoms, and none was of NiAl, TiN, Ru, Mo, Rh or Ir.", "doubts": ["The perfect crystal should give zero, but gives 0.92 µΩ·cm in r²SCAN, 0.95 µΩ·cm in PBEsol and 0.94 µΩ·cm in LDA, as the fit can take low transitions between a crystal's own bands for scattering. This value may be too high by about as much.", "Some of these results are doubtful; see the notes after them."], "the methods' range, as % of their mean": 4, "each element's rough share of the states at the Fermi level within the atoms' spheres, in r²SCAN, %": {"Ni": 80, "Si": 18, "Sn": 2}, "the first cell": {"vectors, Å": [[-0.006, 6.7, -11.17], [-10.347, -6.697, -5.589], [-10.338, 6.695, 5.576]], "atoms, Å": [["Si", -14.6, 0.84, -5.11], ["Si", -13.86, 2.51, -2.35], ["Si", -11.24, 2.5, -0.53], ["Si", -12.02, 0.83, -3.28], ["Si", -14.56, 0.86, 0.43], ["Si", -13.81, 9.19, -7.92], ["Si", -11.27, 9.2, -6.09], ["Si", -11.97, 7.5, -8.83], ["Si", -14.58, 4.15, -10.72], ["Si", -13.8, 5.86, -7.88], ["Si", -11.31, 5.88, -6.02], ["Si", -12.04, 4.18, -8.87], ["Si", -14.57, 4.18, -5.08], ["Si", -13.86, 5.86, -2.34], ["Si", -11.3, 5.92, -0.43], ["Si", -11.99, 4.19, -3.35], ["Si", -3.51, -0.8, -2.28], ["Si", -11.28, 12.57, -6.09], ["Si", -11.97, 4.2, 2.28], ["Si", -14.58, 7.53, -5.1], ["Si", -3.51, 2.51, -7.92], ["Si", -11.28, 9.18, -0.44], ["Si", -12.02, 7.52, -3.25], ["Si", -9.46, -2.46, -5.14], ["Si", -8.67, -0.85, -2.33], ["Si", -6.05, 5.79, -11.63], ["Si", -6.8, -2.52, -3.25], ["Si", -9.46, 0.86, -10.7], ["Si", -6.08, 2.52, -6.07], ["Si", -6.78, 0.82, -8.89], ["Si", -9.4, 0.81, -5.14], ["Si", -6.11, 2.57, -0.46], ["Si", -6.82, 0.83, -3.26], ["Si", -9.41, 0.79, 0.45], ["Si", -8.75, 9.21, -7.91], ["Si", -6.11, 9.15, -6.06], ["Si", -9.46, 4.12, -10.76], ["Si", -8.74, 5.8, -7.93], ["Si", -6.04, 5.92, -6.03], ["Si", -6.76, 4.21, -8.85], ["Si", -9.4, 4.21, -5.14], ["Si", -8.69, 5.9, -2.36], ["Si", -6.06, 5.91, -0.44], ["Si", -6.79, 4.25, -3.3], ["Si", -9.45, 4.27, 0.46], ["Si", -8.68, 5.86, 3.3], ["Si", -16.48, 5.85, -11.64], ["Si", -6.84, 4.19, 2.33], ["Si", -9.48, 7.49, -5.14], ["Si", -8.73, 9.15, -2.31], ["Si", -16.45, 2.53, -6.05], ["Si", -6.81, 7.54, -3.23], ["Si", -9.41, 7.55, 0.48], ["Si", -19.02, 2.54, -2.32], ["Si", -16.49, 2.51, -0.5], ["Si", -17.18, 0.85, -3.24], ["Si", -9.47, 10.81, -5.15], ["Si", -19.18, 5.83, -7.84], ["Si", -16.46, 5.85, -6.04], ["Si", -4.26, 0.86, -5.12], ["Si", -3.54, 2.52, -2.3], ["Si", -11.29, -4.15, -6.06], ["Si", -1.63, 0.92, -3.17], ["Si", -4.22, 0.85, 0.5], ["Si", -13.83, 2.53, -13.5], ["Si", -11.31, 2.53, -11.7], ["Si", -12.0, 0.85, -14.48], ["Si", -4.19, 4.13, -10.75], ["Si", -3.45, 5.83, -7.9], ["Si", -11.28, -0.86, -11.67], ["Si", -1.66, 4.16, -8.86], ["Si", -4.24, 4.18, -5.11], ["Si", -13.86, -0.84, -7.92], ["Si", -11.31, -0.86, -6.02], ["Si", -12.01, -2.52, -8.85], ["Si", -14.58, -2.46, -5.15], ["Si", -13.88, -0.83, -2.32], ["Si", -11.31, 5.83, -11.62], ["Si", -12.02, -2.48, -3.27], ["Si", -14.51, 0.8, -10.73], ["Si", -13.84, 2.5, -7.9], ["Si", -11.31, 2.48, -6.12], ["Si", -12.04, 0.8, -8.87], ["Si", -9.47, -5.8, -5.11], ["Si", -8.76, 2.56, -13.48], ["Si", -6.08, 2.49, -11.67], ["Si", -9.44, -2.52, -10.69], ["Si", -8.7, -0.82, -7.95], ["Si", -6.09, -0.84, -6.06], ["Si", -17.19, 4.19, -3.3], ["Ni", -15.48, 0.84, -1.74], ["Ni", -12.98, 2.49, -4.56], ["Ni", -10.46, 2.5, -3.98], ["Ni", -12.89, 0.84, -1.08], ["Ni", -15.39, 7.49, -7.26], ["Ni", -12.85, 2.4, 1.06], ["Ni", -10.37, 2.51, 1.69], ["Ni", -12.86, 7.54, -6.62], ["Ni", -15.38, 4.19, -7.24], ["Ni", -12.96, 5.87, -10.12], ["Ni", -10.41, 5.82, -9.44], ["Ni", -12.89, 4.17, -6.62], ["Ni", -15.5, 4.18, -1.82], ["Ni", -13.0, 5.88, -4.54], ["Ni", -10.41, 5.86, -3.84], ["Ni", -12.78, 4.18, -1.19], ["Ni", -5.1, 4.16, -12.94], ["Ni", -12.9, 6.04, 1.13], ["Ni", -10.38, 5.91, 1.78], ["Ni", -12.86, 10.87, -6.68], ["Ni", -5.12, 0.84, -7.33], ["Ni", -12.96, 9.19, -4.55], ["Ni", -10.41, 9.17, -3.85], ["Ni", -12.9, 7.55, -1.05], ["Ni", -10.33, 4.23, -12.94], ["Ni", -7.79, -0.87, -4.52], ["Ni", -5.25, -0.72, -3.76], ["Ni", -7.71, 4.16, -12.24], ["Ni", -10.4, 0.71, -7.33], ["Ni", -7.75, 2.54, -10.18], ["Ni", -5.2, 2.52, -9.43], ["Ni", -7.65, 0.7, -6.59], ["Ni", -10.38, 0.71, -1.73], ["Ni", -7.77, 2.53, -4.6], ["Ni", -5.23, 2.52, -3.83], ["Ni", -7.63, 0.7, -0.97], ["Ni", -10.3, 7.5, -7.34], ["Ni", -7.88, 2.66, 0.96], ["Ni", -5.13, 2.64, 1.72], ["Ni", -7.77, 7.48, -6.63], ["Ni", -10.42, 4.28, -7.31], ["Ni", -7.87, 5.67, -10.19], ["Ni", -5.09, 5.75, -9.46], ["Ni", -7.62, 4.34, -6.57], ["Ni", -10.37, 4.33, -1.73], ["Ni", -7.79, 5.92, -4.53], ["Ni", -5.19, 5.89, -3.84], ["Ni", -7.66, 4.38, -1.0], ["Ni", -10.31, 10.89, -7.35], ["Ni", -7.8, 5.89, 1.09], ["Ni", -15.57, -0.83, -3.83], ["Ni", -7.73, 10.82, -6.65], ["Ni", -10.32, 7.52, -1.74], ["Ni", -7.88, 9.04, -4.6], ["Ni", -15.47, 2.39, -9.46], ["Ni", -7.71, 7.52, -1.03], ["Ni", -10.27, 7.57, 3.86], ["Ni", -18.15, 2.49, -4.54], ["Ni", -15.57, 2.5, -3.84], ["Ni", -18.08, 0.87, -1.05], ["Ni", -10.32, 10.82, -1.74], ["Ni", -18.37, 5.83, -10.34], ["Ni", -15.37, 5.86, -9.49], ["Ni", -18.11, 4.17, -6.59], ["Ni", -5.14, 0.87, -1.69], ["Ni", -2.65, 2.5, -4.52], ["Ni", -10.38, -4.17, -9.41], ["Ni", -2.55, 0.87, -1.01], ["Ni", -5.0, 7.54, -7.29], ["Ni", -12.97, -4.16, -4.54], ["Ni", -10.42, -4.14, -3.85], ["Ni", -12.85, 0.83, -12.26], ["Ni", -5.09, 4.2, -7.31], ["Ni", -2.6, 5.85, -10.13], ["Ni", -10.44, -0.86, -15.04], ["Ni", -2.53, 4.15, -6.63], ["Ni", -5.12, 4.22, -1.75], ["Ni", -12.96, -0.88, -10.14], ["Ni", -10.41, -0.84, -9.45], ["Ni", -12.9, -2.5, -6.64], ["Ni", -15.49, 4.17, -12.91], ["Ni", -13.0, -0.83, -4.54], ["Ni", -10.39, -0.82, -3.84], ["Ni", -12.91, 4.2, -12.23], ["Ni", -15.46, 0.86, -7.32], ["Ni", -12.98, 2.5, -10.13], ["Ni", -10.51, 2.49, -9.51], ["Ni", -12.91, 0.81, -6.64], ["Ni", -10.34, 0.86, -12.93], ["Ni", -7.88, -4.03, -4.6], ["Ni", -15.52, 2.46, 1.78], ["Ni", -7.78, 0.84, -12.17], ["Ni", -10.31, -2.48, -7.34], ["Ni", -7.83, -0.83, -10.13], ["Ni", -15.56, 5.85, -3.84], ["Ni", -7.73, -2.45, -6.66], ["Sn", -14.48, 4.22, 0.52], ["Sn", -8.74, 2.52, -7.82], ["Sn", -8.73, 2.52, -2.23], ["Sn", -6.79, 7.52, -8.98], ["Sn", -17.15, 4.19, -8.95], ["Sn", -17.21, 7.47, -8.94]]}, "notes_on_the_results": {"doubts": ["In r²SCAN, PBEsol and LDA a higher range of η moves the value by over 20%."]}, "run_times": ["relaxations with the learned potential PET-MAD, and not DFT, 4 runs (192 atoms): 32 to 1,174 s each on 4 vCPUs (AMD EPYC).", "PBEsol test for moments, in VASP, 4 runs (192 atoms): 892 to 2,884 s each on 32 vCPUs (AMD EPYC).", "PBEsol relaxation, in VASP, 4 runs (192 atoms): 1,299 to 2,650 s each on 32 vCPUs (AMD EPYC, Intel Xeon).", "r²SCAN single point with optical matrix elements, in VASP, 6 runs (192 atoms): 1,381 to 2,509 s each on 32 vCPUs (AMD EPYC, Intel Xeon).", "PBEsol single point with optical matrix elements, in VASP, 6 runs (192 atoms): 1,126 to 2,294 s each on 32 vCPUs (AMD EPYC, Intel Xeon).", "LDA single point with optical matrix elements, in VASP, 6 runs (192 atoms): 884 to 1,533 s each on 32 vCPUs (AMD EPYC, Intel Xeon)."]}